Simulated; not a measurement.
{"formula": "Sc2MgZn", "space_group": "P4/mmm", "property": "plasma frequency and Fermi velocity", "method": {"name": "r²SCAN", "program": "The DFT code and BoltzTraP2 26.3.1", "known_error": "In our tests on 28 metals, its plasma frequencies missed the measured ones by 13% in the median and were mostly too high, most of all in the magnets Fe and FeSn, at 1.7 and 2.6 times the measured."}, "notes": ["BoltzTraP2 interpolated the bands from 228 irreducible k-points. The sums over the Fermi surface are at 300 K, without spin–orbit coupling. The plasma frequency is Drude's, unscreened. All electrons are taken to have one mean free path λ, which isn't calculated. Correlations that make electrons heavier are left out."], "caution": "The crystal's structure or ground state is in some doubt; see the notes after the results.", "structure": {"cell": {"a": 3.384, "c": 7.31}, "sites": [["Sc", "2g", 0, 0, 0.2805], ["Mg", "1c", 0.5, 0.5, 0], ["Zn", "1d", 0.5, 0.5, 0.5]], "relaxed_in": "r²SCAN", "starting_structure": "a calculated one from the Alexandria database"}, "values": {"plasma_frequency_eV": 3.05, "rms_fermi_velocity_1e5_m_per_s": 2.72, "resistivity_times_mean_free_path_1e-16_ohm_m2": 16.3, "lowest_plasma_frequency_eV": 2.97, "highest_plasma_frequency_eV": 3.22, "resistivity_times_mean_free_path_along_best_axis_1e-16_ohm_m2": 15.4, "resistivity_times_mean_free_path_along_worst_axis_1e-16_ohm_m2": 16.8}, "ground_state": {"method": "r²SCAN", "program": "dft", "energy_above_hull_meV_per_atom": 11, "magnetic_order": "none"}, "notes_on_the_results": {"notes": ["The plasma frequency is 2.97 eV in the ab plane and 3.22 along c, with a root mean square of 3.05. On their own k-mesh, these sums have 1.01 states per eV and atom at the Fermi level.", "The resistivity times λ is 16.8 × 10⁻¹⁶ Ω m² in the ab plane and 15.4 along c, with a harmonic mean of 16.3.", "The remaining notes are on the crystal's structure and ground state.", "Learned potentials relaxed some other structures of this formula and put them higher, and DFT didn't calculate them, so one may still be lower."]}, "run_times": {"this_property": ["r²SCAN single point with band energies, 3 runs (4 atoms, 512 k-points): from 8 s (bands at 105 k-points) to 11 s (bands at 320 k-points) on 4 vCPUs (AMD EPYC), summing to 28 s.", "BoltzTraP2, band interpolation and Boltzmann transport, 2 runs (4 atoms, 4 bands): 3 s (228 irreducible k-points) and 5 s (105 irreducible k-points) on 4 vCPUs (AMD EPYC).", "Together these used 2.4 vCPU-minutes."]}}